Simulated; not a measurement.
{"formula": "SrAl2SiO3N2", "space_group": "P2_12_12_1", "property": "Seebeck coefficient against doping and temperature", "of": {"carriers": "holes"}, "method": {"name": "Boltzmann equation at a constant relaxation time, on r²SCAN's bands with spin–orbit coupling", "program": "The DFT code and BoltzTraP2 26.3.1", "known_error": "In our only tests with gaps over 1 eV in r²SCAN, on three oxides and TiCoSb, whose gaps reach 2.2 eV, it fell short of all 14 measured coefficients, typically by a third. Our checks add no k-points between the lines that a note describes, so a value can occasionally be off by several times what they show, above all where many bands cross near an edge, as in a supercell."}, "notes": ["Each mass is that of one parabolic band with as many holes and the same conductivity or Seebeck coefficient.", "While one sign of carrier conducts, the coefficient depends on how the relaxation time changes with energy, and not on its length. The second set of values has scattering in proportion to the density of states, which in doped crystals missed measurements by more, nearly always falling short, and sometimes had the wrong sign.", "Doping only moves the Fermi level in the static crystal's bands, which is crude at 10²¹ per cm³. Phonon drag and polarons are left out, and whether the crystal can be so doped or so heated isn't calculated.", "The remaining notes are on the crystal's structure and ground state.", "The gap in r²SCAN is typically 20 to 30% too narrow, by our tests."], "caution": "Some of these results are doubtful; see the notes after them.", "values": {"net_doping_per_cm3": [1e+18, 1e+19, 1e+20, 1e+21], "seebeck_coefficient_microvolt_per_K": {"300 K": [710, 512, 314, 124], "600 K": [774, 575, 377, 181], "900 K": [805, 607, 408, 210]}, "seebeck_coefficient_with_scattering_by_density_of_states_microvolt_per_K": {"300 K": [669, 471, 276, 105], "600 K": [748, 550, 352, 159], "900 K": [784, 586, 387, 190]}, "seebeck_coefficient_by_axis_microvolt_per_K": {"a": {"300 K": [724, 526, 329, 138], "600 K": [778, 579, 381, 181], "900 K": [802, 603, 405, 204]}, "b": {"300 K": [678, 480, 281, 75], "600 K": [738, 539, 341, 146], "900 K": [784, 586, 388, 194]}, "c": {"300 K": [680, 482, 287, 135], "600 K": [845, 647, 451, 272], "900 K": [null, null, null, null]}}, "conductivity_over_relaxation_time_1e18_per_ohm_m_s": {"300 K": [0.0045, 0.045, 0.45, 3.8], "600 K": [0.0032, 0.032, 0.32, 2.8], "900 K": [0.0024, 0.024, 0.24, 2.2]}, "conductivity_over_relaxation_time_by_axis_1e18_per_ohm_m_s": {"a": {"300 K": [0.0093, 0.093, 0.93, 8.5], "600 K": [0.0071, 0.071, 0.71, 6.5], "900 K": [0.0054, 0.054, 0.53, 4.9]}, "b": {"300 K": [0.0037, 0.037, 0.35, 2.5], "600 K": [0.0019, 0.019, 0.19, 1.5], "900 K": [0.0013, 0.013, 0.12, 1.1]}, "c": {"300 K": [0.00064, 0.0063, 0.06, 0.41], "600 K": [0.00053, 0.0053, 0.053, 0.52], "900 K": [null, null, null, null]}}, "fermi_level_below_the_valence_band_top_eV": {"300 K": [-0.16, -0.1, -0.03, 0.04], "600 K": [-0.37, -0.25, -0.13, 0.0], "900 K": [-0.6, -0.42, -0.24, -0.05]}, "conductivity_mass_in_electron_masses": {"300 K": [6.2, 6.2, 6.3, 7.4], "600 K": [8.8, 8.8, 8.9, 9.9], "900 K": [12, 12, 12, 13]}, "seebeck_mass_in_electron_masses": {"300 K": [5.3, 5.3, 5.3, 4.7], "600 K": [4.4, 4.4, 4.3, 4.1], "900 K": [3.7, 3.7, 3.7, 3.5]}, "highest_power_factor_over_relaxation_time_1e10_W_per_m_K2_s": {"300 K": 6.7, "600 K": 9.3, "900 K": 9.7}, "doping_at_that_power_factor_per_cm3": {"300 K": 5e+20, "600 K": 9e+20, "900 K": 1e+21}, "seebeck_coefficient_at_that_power_factor_microvolt_per_K": {"300 K": 180, "600 K": 187, "900 K": 210}, "gap_of_these_bands_eV": 4.46}, "structure": {"cell": {"a": 4.934, "b": 8.066, "c": 11.311}, "sites": [["Sr", "4a", 0.0155, 0.0429, 0.164], ["Al", "4a", 0.0032, 0.1632, 0.8382], ["Al", "4a", 0.0143, 0.4715, 0.0427], ["Si", "4a", 0.0031, 0.2979, 0.5747], ["O", "4a", 0.0452, 0.3466, 0.9169], ["O", "4a", 0.1276, 0.2084, 0.6955], ["O", "4a", 0.1517, 0.3689, 0.1679], ["N", "4a", 0.169, 0.9804, 0.9044], ["N", "4a", 0.21, 0.6565, 0.9922]], "relaxed_in": "r²SCAN", "starting_structure": "a calculated one from the Materials Project"}, "ground_state": {"method": "r²SCAN", "program": "dft", "energy_above_hull_meV_per_atom": 3, "magnetic_order": "none"}, "notes_on_the_results": {"notes": ["The holes are so heavy that they may hop rather than move in bands, which the calculation assumes.", "The bands have a gap of 4.46 eV, against a gap of 4.46 eV without spin–orbit coupling.", "Within 0.3 eV of their top, the valence bands have maxima at Γ (one valley), at the zone-boundary point k = (0, 0, 0.5) (one valley, 0.02 eV lower), at Γ (one valley, 0.20 eV lower) and at a point near k = (0.19, 0.5, 0.5) (2 valleys, 0.21 eV lower). Here k is in the reciprocal axes of the conventional cell. Valleys with a barrier of under 15 meV between them count as one. Where two bands cross, the interpolation can make the crossing look like a valley.", "The sums count the calculated bands' states within 1.2 eV of the band edges, with BoltzTraP2's limit on the Fermi function's argument (fd._FD_XMAX) set to 60. For the second set, our script finds the mean squared velocity at each energy in bins of 0.005 meV, on up to eight randomly shifted k-meshes.", "BoltzTraP2 interpolated the bands from 212 k-points that symmetry leaves distinct, and misses further points near the edges by about 1 meV. The crystal's lattice planes lie up to 11.3 Å apart, so each k-point near a band edge was put on a line of 12 across the zone, at right angles to those planes. As a check, the sums were repeated with lines of half as many, and with a Fourier series that is smoother from one line to the next, each time with other random shifts. That changes the given tables of Seebeck coefficients and conductivities by 5% or less, with a coefficient's size taken as at least 86 μV/K and at most 500. Any that it changes by over 5%, or doesn't give, is null, as is an axis's coefficient wherever its conductivity is. So is any mass or power factor that rests on one, or itself changes by over 10%, or whose best doping isn't settled.", "The values without an axis are for grains of all orientations side by side. It can conduct under 5% as well along c as it does at best, so the coefficient there is of little use.", "The highest power factor is sought among the dopings of 10¹⁷ to 10²¹ per cm³ that give the coefficient the carriers' own sign, and leave the Fermi level within 0.5 eV of the gap. At 900 K it is still rising at one of those limits."]}, "run_times": {"this_property": ["r²SCAN+SOC single point with band energies, 3 runs (36 atoms, 24 k-points): from 53 s (bands at 26 k-points) to 76 s (bands at 47 k-points) on 16 vCPUs (AMD EPYC), summing to 3.0 min.", "r²SCAN+SOC single point with band energies (36 atoms, 24 k-points, bands at 138 k-points): 8.3 min on 16 vCPUs (Intel Xeon).", "BoltzTraP2, band interpolation and Boltzmann transport, 3 runs (36 atoms, 24 bands): from 23 s (151 irreducible k-points) to 33 s (212 irreducible k-points) on 4 vCPUs (Intel Xeon), summing to 83 s.", "BoltzTraP2, band interpolation and search for valleys (36 atoms, 24 bands, 80 irreducible k-points): 2 s on 4 vCPUs (Intel Xeon).", "Together these used 3.1 vCPU-hours."]}}